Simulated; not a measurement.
{"material": "amorphous Hf₅₂Si₄₈ oxynitride with 50% N", "nominal_atomic_percent": {"Hf": 20.0, "N": 30.77, "O": 30.77, "Si": 18.46}, "how_its_cells_were_made": "The learned potential PET-MAD-S 1.6 cooled 6 melts of about 104 atoms (starting temperature 4100 to 4400 K) at 91 to 98 K/ps, with its pressure corrected to DFT's, to 45% of their starting temperature, and then to 300 K in a few ps. VASP, in r²SCAN+rVV10 without spin, then relaxed each glass's atoms and volume at 0 K. Springs kept the hot anions from pairing. So fast a quench leaves more disorder than a real glass has, and the composition may really crystallise or unmix.", "cells": 6, "density": {"method": "The volume that VASP's r²SCAN+rVV10 gave after the learned potential's quench.", "known_error": "It was 4% from the measured density (root mean square) in 45 oxide glasses and dense films.", "g_per_cm3": 6.89}, "thermal_conductivity": {"method": "Calculated by the harmonic theory of Allen and Feldman, in r²SCAN+rVV10 without spin, by our plane-wave PAW DFT code. That relaxed each cell's atoms again at its volume, to 0.003 eV/Å, and found its force constants by perturbation theory, at 500 eV and Γ. They were interpolated to 4×4×4 wavevectors, with the long-ranged forces of the Born charges. A mode's diffusivity sums its couplings to the others by the heat flux, and we gave that sum's delta function a Gaussian's standard deviation of 1.3 to 1.4 meV, which is four spacings of the lower half of the modes. The modes have Bose–Einstein statistics, and the structure is frozen at every temperature. Anharmonicity, the long free paths of sound waves, any electrons' heat and a film's interfaces are left out.", "known_error": "It usually reads low, and it failed its check on films. For about 55 bulk oxide glasses at room temperature, it gave a median 0.8 of the measured value, and 0.65 to 1.1 for eight in ten. About a quarter of those were measured as diffusivities, which we multiplied by our own heat capacities. For 19 oxide and nitride films the median was 0.8 too, but that range was 0.5 to 1.6, and it predicted the changes between one laboratory's films no better than assuming none. In–Zn and In–Ga–Zn oxides read 0.45 to 0.75, and no oxide of Hf or Zr could be checked. Other temperatures are nearly unchecked, and the cold values can be much lower still, as Si₃N₄'s was at 100 K.", "numerical_tests": "In tests on three to fourteen oxide cells each, other k-points, a higher cutoff or HSE06 moved the value at 300 K by under 2%. Twice the atoms moved Al₂O₃'s by 2%, and SiO₂'s by −1 ± 8%. VASP's force constants, with our own sum, agreed within 3% in two cells.", "cautions": ["Some of these results are doubtful; see the notes after them."], "at_300_k_w_per_m_k": 0.723, "its_standard_error_over_the_cells": 0.01, "by_cell_at_300_k_w_per_m_k": {"1": 0.694, "2": 0.744, "3": 0.706, "4": 0.739, "5": 0.694, "6": 0.758}, "thermal_diffusivity_at_300_k_mm2_per_s": 0.318, "by_temperature_w_per_m_k": {"100 K": 0.325, "150 K": 0.462, "200 K": 0.572, "250 K": 0.657, "300 K": 0.723, "400 K": 0.811, "500 K": 0.864, "600 K": 0.898}, "notes_on_the_results": {"cautions": ["In cell 1, some interpolated modes away from Γ are imaginary, and are left out."]}}, "minimum_thermal_conductivity": {"method": "Cahill and Pohl's formula, for comparison, with the speeds of sound from Voigt's averages of VASP's r²SCAN+rVV10 elastic constants. For those a learned potential proposed how the ions follow a strain.", "known_error": "For about 75 oxides and nitrides, the value at 300 K was a median 1.0 times the measured one, and 0.7 to 1.6 for eight in ten. Such cells' Young's moduli average about a fifth under the measured ones, so the speeds are probably a tenth low.", "longitudinal_and_transverse_speeds_km_per_s": [5.71, 3.03], "at_300_k_w_per_m_k": 1.1, "at_high_temperature_w_per_m_k": 1.2}, "thermodynamics": {"method": "Our harmonic sums over the same r²SCAN+rVV10 modes of our DFT code, at constant volume.", "known_error": "They weren't checked against measurements. They leave out anharmonicity, expansion, the glass transition and the configurational entropy.", "heat_capacity_j_per_g_k": {"100 K": 0.125, "150 K": 0.191, "200 K": 0.247, "250 K": 0.292, "300 K": 0.329, "400 K": 0.382, "500 K": 0.415, "600 K": 0.436}, "vibrational_entropy_at_300_k_j_per_k_and_mole_of_atoms": 16.4, "zero_point_energy_mev_per_atom": 87.4}, "vibrations": {"method": "Our sums over the same harmonic r²SCAN+rVV10 modes and Allen–Feldman diffusivities of our DFT code, with the cells pooled. A participation ratio is 1 where all atoms share a mode's energy equally.", "known_error": "They weren't checked against measurements. In four cells of various glasses, VASP's wavenumbers agreed within about 5 cm⁻¹ (root mean square). So small a cell describes the lowest band poorly, and overstates a localised mode's participation ratio.", "columns": ["per cent of the modes", "their mean diffusivity in mm²/s", "per cent of the conductivity at 300 K", "their mean participation ratio at Γ", "per cent of the infrared intensity at Γ, by the Born charges of every cell"], "by_wavenumber_per_cm": {"0 to 100": [7.4, 0.547, 19.1, 0.16, 0.6], "100 to 200": [15.1, 0.325, 22.2, 0.23, 3.1], "200 to 300": [12.0, 0.289, 14.7, 0.35, 6.4], "300 to 400": [12.1, 0.302, 13.7, 0.37, 9.9], "400 to 500": [12.3, 0.313, 12.6, 0.35, 12.7], "500 to 600": [10.5, 0.283, 8.2, 0.32, 12.1], "600 to 700": [7.1, 0.242, 3.9, 0.25, 10.3], "700 to 800": [6.2, 0.204, 2.3, 0.19, 10.6], "800 to 900": [5.9, 0.178, 1.4, 0.16, 12.4], "900 to 1000": [6.2, 0.196, 1.3, 0.14, 12.2], "1000 to 1100": [3.8, 0.183, 0.6, 0.09, 7.2], "1100 to 1200": [1.5, 0.082, 0.1, 0.03, 2.5]}}, "dielectric_response": {"method": "Perturbation theory in r²SCAN+rVV10 by our DFT code, on a shifted 2×2×2 mesh, with the ions' part from the harmonic modes at Γ. One soft mode can dominate that part in a cell, so these are medians over every cell.", "known_error": "These weren't themselves checked against measurements. In 356 oxide cells both constants were a median 2% above those of a method in VASP, whose static constant erred by about 25% against measured oxides. That one was 1.6 to 1.8 times too high for five of nine films with much La or Zr, and only 0.4 to 0.6 of the four highest measured constants, those of Nb₂O₅, SrTa₂O₆, LaLuO₃ and a bismuth borate.", "electronic_dielectric_constant": 4.66, "static_dielectric_constant": 15.1, "mean_born_charges_e": {"Hf": 4.7, "N": -2.78, "O": -2.36, "Si": 3.48}}, "run_times": ["r²SCAN+rVV10 relaxation, perturbation theory with a field and Allen–Feldman sums in our DFT code, 6 runs (104 atoms): 626 to 893 s each on 16 vCPUs (AMD EPYC)."]}